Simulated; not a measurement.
{"formula": "CsCeIn2Cl6", "space_group": "R3", "property": "refractive index and optical absorption", "method": {"name": "r²SCAN+U by independent particles, moved to HSE06's gap, without excitons, local fields, phonons or spin–orbit coupling", "program": "dft", "known_error": "We have no test on magnets, and in our tests on 54 other crystals with direct gaps over 1.2 eV, it missed the refractive index measured below the gap by 3% on average."}, "notes": ["Spin–orbit coupling, which is left out, splits a partly filled f shell, and may change the gap and this spectrum markedly.", "The onsets share the error of HSE06's gap. We have no test on such magnets, and in our tests on 44 magnetic insulators of 3d metals HSE06 missed the measured gap by 0.7 eV on average.", "Coordinates of k are in the reciprocal axes of the conventional cell.", "The remaining notes are on the crystal's structure and ground state.", "In our tests on UO₂, CeO₂ and CeF₃, the gap in r²SCAN+U was about 1 to 3 eV too narrow (against the measured gaps in Chen and Kaltsoyannis, J. Phys. Chem. C 126, 11426, 2022; Lukens et al., Chemical Science, 2023; and Itoh et al., Journal of Luminescence, 2009).", "r²SCAN+U can choose the wrong magnetic order, or give one to a crystal that really has none."], "caution": "Some of these results are doubtful; see the notes after them.", "values": {"refractive_index_at_long_wavelengths": 1.7, "electronic_permittivity": 2.89, "refractive_index_at_589_nm": 1.73, "refractive_index_at_589_nm_by_polarisation": {"across c": 1.73, "along c": 1.72}, "birefringence_at_long_wavelengths": 0.009, "birefringence_at_589_nm": 0.01, "abbe_number": 34, "onset_of_direct_absorption_at_1_per_μm_eV": 5.03, "onset_above_band_gap_eV": 0.78, "onset_of_direct_absorption_at_10_per_μm_eV": 6.31, "direct_absorption_at_589_nm_per_μm": 0, "efficiency_of_an_ideal_solar_cell_0.5_μm_thick_by_direct_absorption_percent": 0.0}, "structure": {"cell": {"a": 8.114, "c": 19.482}, "sites": [["Cs", "3a", 0, 0, 0], ["Ce", "3a", 0, 0, 0.4753], ["In", "3a", 0, 0, 0.2652], ["In", "3a", 0, 0, 0.7783], ["Cl", "9b", 0.0146, 0.6152, 0.2107], ["Cl", "9b", 0.0369, 0.2728, 0.3783]], "relaxed_in": "r²SCAN+U (U = 1 eV on Ce)", "starting_structure": "a calculated one from the Alexandria database"}, "ground_state": {"method": "r²SCAN+U", "program": "dft", "energy_above_hull_meV_per_atom": 59, "magnetic_order": "ferromagnetic", "kind_of_order_is_decided_in_this_method": false}, "notes_on_the_results": {"notes": ["Every transition is moved up by 2.19 eV, which makes the least direct gap 4.34 eV, as in HSE06. The band gap in HSE06 is 4.25 eV, and without a phonon or the flip of a spin nothing is absorbed between the two.", "The transition across r²SCAN+U's least direct gap, at the zone-boundary point k = (0, 0, 1.5), is forbidden or nearly so: its Kane energy 2|p|²/m is under 0.01 eV. The first transition at that point whose mean Kane energy is 1 eV or more lies 2.20 eV higher.", "Direct absorption that is under 1 per μm, but can still matter in a thick piece, begins at the least direct gap of 4.34 eV.", "The polarisations' onsets lie close together: their spread, from where one reaches 1 per μm to where all do, is 0.04 eV.", "Up to 11 eV, the mean ε₂, smoothed by 0.1 eV, has peaks of 5.1 at 6.6 eV and 4.5 at 8.8 eV.", "The shift exceeds the gap that it corrects, so the strength of the absorption near the edge is uncertain. Where that absorption is strong, the index is uncertain too, even at long wavelengths. In a magnet one shift for all transitions is crude, and those within an ion's own shell, which colour many such crystals, are missing. r²SCAN+U misplaces the f levels of Ce, so the transitions from or to them are unreliable.", "The remaining notes are on the crystal's structure and ground state.", "The magnetic order is undecided, since the lowest states are too close to rank with confidence. The spins lie 8.0 Å or more apart and hardly couple, so they would be paramagnetic at all but the lowest temperatures."]}, "run_times": {"this_property": ["HSE06 single point with band energies (10 atoms, 3×3×3 k-mesh, bands at 3 k-points, spin-polarised): 87 s on 16 vCPUs (AMD EPYC).", "r²SCAN+U single point with independent-particle optics, 2 runs (10 atoms, 128 k-points, spin-polarised): 67 s (1 k-point for the optics, 34 empty bands) and 5.6 min (75 empty bands, k·p interpolation between the k-points) on 16 vCPUs.", "Together these used 2.2 vCPU-hours."]}}